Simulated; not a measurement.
{"formula": "W7Mn", "space_group": "R-3m", "property": "electric field gradients and quadrupole couplings", "method": {"name": "r²SCAN", "program": "dft", "known_error": "In our tests on 74 crystals, none a known magnet or with a U, 83 quadrupole couplings lay typically 10% from the measured ones, but small ones can be far off, and in four salts with nearly degenerate d orbitals Fe's Mössbauer splittings were mostly 1.6 to 3 times too large."}, "notes": ["The gradients are for atoms at rest. Vzz is the tensor's principal value of largest size. A coupling is the size of eQVzz/h, for the isotope's tabulated quadrupole moment Q (Stone, IAEA, INDC(NDS)-0833, 2021). A site's number counts its element's sites in the structure's order.", "Spin–orbit coupling is left out, which can move the gradients at and beside W. In our tests it moved some heavy elements' by next to nothing, and Bi's in Bi₂Se₃ by over half.", "We haven't compared a gradient at W1, W2 and W3 with measurement, so the known error doesn't cover it.", "The gradients are those of the magnetic state, whose order, uneven filling of the orbitals or slight distortion can give a site a gradient or an asymmetry that the structure's symmetry forbids. Where it makes a site's atoms differ, the largest is given. An NQR line leaves out the hyperfine field of that order, which would split it.", "The remaining notes are on the crystal's structure and ground state.", "r²SCAN can give a metal moments that are too large, or that the real one lacks, and can choose the wrong order."], "caution": "Some of these results are doubtful; see the notes after them.", "structure": {"cell": {"a": 8.899, "c": 10.901}, "sites": [["W", "6c", 0, 0, 0.1257], ["W", "18h", 0.1666, 0.8334, 0.9585], ["W", "18h", 0.1671, 0.8329, 0.2082], ["Mn", "6c", 0, 0, 0.3731]], "relaxed_in": "r²SCAN", "starting_structure": "a guess, made by putting other elements into a known structure and scaling its cell"}, "values": {"sites": {"W1": {"Vzz_1e21_V_per_m2": 7.57, "asymmetry": 0.0}, "W2": {"Vzz_1e21_V_per_m2": 5.05, "asymmetry": 0.21}, "W3": {"Vzz_1e21_V_per_m2": 5.43, "asymmetry": 0.5}, "Mn": {"Vzz_1e21_V_per_m2": 1.01, "asymmetry": 0.0, "Vzz_axis": "along c (along its bonds to Mn and W)", "isotope": "55Mn", "quadrupole_coupling_size_MHz": 8.03, "highest_NQR_line_MHz": 2.41}}}, "ground_state": {"method": "r²SCAN", "program": "dft", "energy_above_hull_meV_per_atom": 82, "magnetic_order": "antiferromagnetic"}, "notes_on_the_results": {"notes": ["By Löwdin's projections, Mn's d orbitals hold 5.68 electrons, and dxy + dx²−y² − (dxz + dyz)/2 − dz² is +0.02, with z along the axis of Vzz. These counts move charge from anions to cations, so they compare only between sites with like neighbours, and to about 0.03 electron. A positive imbalance makes Vzz more positive, but uneven p orbitals, which aren't counted, often outweigh it.", "At W1, W2 and W3, a coarser mesh of k-points may change the gradient by up to a quarter, or by 0.04 × 10²¹ V/m² where it is small."]}, "run_times": {"this_property": ["r²SCAN single point with electric field gradients, 2 runs (32 atoms, spin-polarised): 50 s (5×5×5 k-mesh) and 2.5 min (6×6×6 k-mesh) on 16 vCPUs (Intel Xeon).", "r²SCAN single point (32 atoms, 6×6×6 k-mesh, spin-polarised): 73 s on 16 vCPUs (AMD EPYC).", "Together these used 72 vCPU-minutes."]}}